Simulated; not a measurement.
{"material": "amorphous HfMgO₃ on monolayer MoTe₂", "family": "amorphous insulators on monolayer channels", "design": {"channel": "MoTe2", "host": "Hf", "guest": "Mg", "share": 0.5, "nitrogen": 0}, "what": "one periodic stack of amorphous HfMgO₃ and monolayer MoTe₂, with two interfaces", "formula": "Hf30Mg30Mo12H8O94Te24", "method": "A stack is periodic, with one perfect trigonal prismatic sheet of 12 formula units between the two faces of a film of the insulator. The film was melted and quenched alone by the learned potential PET-MAD, with every mass set to 25 u, and four hydrogens on each face, which extra anions balance (two H₂O in an oxide). Restraints kept it within 21 Å, the anions apart, and each hydrogen on an anion near its face. That potential, with D3's dispersion, laid the sheet on the film and set the stack's height. Then r²SCAN+rVV10 relaxed its atoms for up to about eight steps at Γ, and r²SCAN at one other k-point lined up the sheet and the film's middle by the potentials at their atoms. The insulator's edges are medians over 6 cells of the glass alone, which PET-MAD quenched and r²SCAN relaxed. They are from PBE0 with 1/ε∞ of exact exchange, in one snapshot of PET-MAD's zero-point and 300 K vibrations. The sheet is cut from the 2H crystal, as r²SCAN+rVV10 relaxes that. Its edges are the free sheet's in HSE06, each moved as spin–orbit coupling moves r²SCAN's. The code is our DFT code, but for the crystal, the spin–orbit shifts and the glass's ε∞, which are VASP's.", "check_against_measurements": {"summary": "This method failed its check, against 20 barriers for holes by photoemission on MoS₂ and WS₂ of one or more layers. A change of insulator was 1.31 eV off (root mean square), where 0.5 was allowed and predicting no change gives 1.28. The values were 1.0 eV off, and the worst, one each of TiO₂ and ZnO, 2.5 eV. Three changes of channel on silica were 0.95 eV off, against 0.57. Six conduction edges by internal photoemission were from 0.4 eV too low to 1.4 eV too high. These figures are from before hydrogen was tethered to the anions in the melt. The channel's gap, which the barrier for electrons subtracts, is unchecked, as are the density, the permittivity and the bonds.", "properties": {}}, "caveats": ["The barriers rest on the dipoles of the film's faces, which the potential and the assumed amount of hydrogen set, and the standard errors leave that out. The potential feels no long-range field, and nothing keeps a film unpolarised. So a stack's barriers are for the film's middle, between faces whose own can differ by 2 eV. An insulator that is grown on a sheet may meet it quite differently, and its screening of the sheet's gap isn't included.", "A stack has a gap if r²SCAN gives it over 0.3 eV at its one k-point. The others are averaged in, and the mean is unsound if they are the majority.", "By our own rule, a cell is partly crystallised if its cations' strongest Bragg peak is over half a perfect crystal's. Glassy ones have 0.15 to 0.4 of it, and some lie between.", "The hybrid's gaps of these glasses can miss those of real films by about 2 eV either way. Silica's is 9.9 eV against a measured 8.9 (Afanas'ev and Stesmans, 2000).", "The quick quench leaves defects in some films, such as molecules of water, or silicon with under four anions."], "this_stack": {"electron_barrier_ev": 2.536, "hole_barrier_ev": 2.257, "r2scan_gap_at_one_k_point_ev": 1.514}, "mean_of_all_stacks": {"electron_barrier_ev": 2.432, "hole_barrier_ev": 2.361, "percent_with_a_gap": 100.0}, "partly_crystallised": false, "strongest_bragg_peak_of_the_cations": 0.197, "closest_pair_across_without_hydrogen": {"atoms": "Te–O", "angstrom": 3.15}, "hydrogens_on_no_anion": 0, "oxygens_with_two_or_more_hydrogens": 0, "quench_ps": 14.7, "structure_from_learned_potential": {"lattice_angstrom": [[12.271, 0.0, 0.0], [-6.135, 10.627, 0.0], [0.0, 0.0, 24.548]], "sites_fractional": [["Mo", 0.1402, 0.6627, 0.0741], ["Te", 0.8064, 0.3281, 0.0023], ["Te", 0.8068, 0.3265, 0.1487], ["Mo", 0.3071, 0.9936, 0.0753], ["Te", 0.9717, 0.6608, 0.0022], ["Te", 0.9746, 0.6608, 0.1489], ["Mo", 0.1421, 0.1609, 0.077], ["Te", 0.803, 0.8251, 0.0046], ["Te", 0.806, 0.8261, 0.1505], ["Mo", 0.3091, 0.4947, 0.075], ["Te", 0.9729, 0.1568, 0.0053], ["Te", 0.9743, 0.1619, 0.1493], ["Mo", 0.4734, 0.8264, 0.0755], ["Te", 0.1399, 0.4937, 0.0019], ["Te", 0.1399, 0.4947, 0.1445], ["Mo", 0.4741, 0.327, 0.0762], ["Te", 0.1391, 0.9934, 0.0029], ["Te", 0.1412, 0.9935, 0.1491], ["Mo", 0.6384, 0.6595, 0.0774], ["Te", 0.3087, 0.3273, 0.0033], ["Te", 0.3083, 0.3289, 0.1494], ["Mo", 0.8052, 0.9923, 0.0775], ["Te", 0.4749, 0.6608, 0.0021], ["Te", 0.4718, 0.6602, 0.15], ["Mo", 0.64, 0.1606, 0.0753], ["Te", 0.308, 0.8276, 0.0015], ["Te", 0.3064, 0.8265, 0.148], ["Mo", 0.8067, 0.4941, 0.0762], ["Te", 0.4728, 0.1605, 0.0017], ["Te", 0.4735, 0.1597, 0.1486], ["Mo", 0.9724, 0.8272, 0.0764], ["Te", 0.6401, 0.4945, 0.0032], ["Te", 0.6399, 0.4929, 0.1499], ["Mo", 0.9717, 0.3263, 0.0749], ["Te", 0.6405, 0.993, 0.0024], ["Te", 0.6384, 0.9936, 0.1491], ["O", 0.3773, 0.2015, 0.5897], ["Hf", 0.665, 0.12, 0.5188], ["Hf", 0.6216, 0.015, 0.6326], ["O", 0.9853, 0.7901, 0.4976], ["O", 0.4806, 0.5929, 0.7164], ["Hf", 0.1065, 0.113, 0.3429], ["O", 0.7127, 0.5972, 0.5086], ["O", 0.6503, 0.0558, 0.7764], ["Mg", 0.8423, 0.3143, 0.4102], ["O", 0.2367, 0.5437, 0.721], ["O", 0.3306, 0.6429, 0.5306], ["O", 0.9434, 0.2253, 0.4067], ["O", 0.1556, 0.8911, 0.4245], ["O", 0.1722, 0.2671, 0.5466], ["O", 0.5263, 0.9623, 0.5593], ["O", 0.3248, 0.7913, 0.8381], ["Hf", 0.8256, 0.0839, 0.7363], ["Hf", 0.9889, 0.2471, 0.8303], ["Hf", 0.3616, 0.7923, 0.5746], ["O", 0.6754, 0.5304, 0.614], ["O", 0.2383, 0.7301, 0.6376], ["O", 0.2007, 0.0567, 0.5201], ["O", 0.4197, 0.6786, 0.3213], ["O", 0.0374, 0.8348, 0.8092], ["O", 0.4873, 0.8248, 0.641], ["O", 0.8576, 0.9118, 0.4544], ["Hf", 0.7958, 0.0294, 0.3981], ["O", 0.6887, 0.3537, 0.404], ["Mg", 0.7809, 0.8826, 0.8396], ["O", 0.9663, 0.4713, 0.6919], ["Hf", 0.972, 0.4781, 0.7721], ["Hf", 0.2825, 0.3541, 0.8394], ["O", 0.1244, 0.6508, 0.7854], ["O", 0.5223, 0.2182, 0.7795], ["Hf", 0.8552, 0.8687, 0.6561], ["O", 0.6551, 0.3249, 0.6797], ["O", 0.1594, 0.6832, 0.4616], ["O", 0.1724, 0.9711, 0.6288], ["O", 0.9453, 0.5017, 0.3898], ["Mg", 0.5718, 0.8087, 0.459], ["Mg", 0.5651, 0.7695, 0.696], ["O", 0.8328, 0.7982, 0.5754], ["Mg", 0.8737, 0.8185, 0.3305], ["Hf", 0.5184, 0.9054, 0.8228], ["Hf", 0.5562, 0.1587, 0.3879], ["O", 0.6514, 0.3124, 0.8668], ["O", 0.4011, 0.7708, 0.4352], ["O", 0.9677, 0.3474, 0.599], ["Hf", 0.2774, 0.6165, 0.7951], ["O", 0.4455, 0.7831, 0.7557], ["Mg", 0.7216, 0.4119, 0.4837], ["O", 0.8587, 0.0604, 0.8138], ["O", 0.1151, 0.4417, 0.817], ["O", 0.4473, 0.476, 0.3579], ["O", 0.4109, 0.9741, 0.3716], ["Mg", 0.4364, 0.3025, 0.7399], ["O", 0.5883, 0.6582, 0.4315], ["Mg", 0.772, 0.7218, 0.4496], ["Mg", 0.6057, 0.1635, 0.725], ["O", 0.2611, 0.1033, 0.3414], ["O", 0.1824, 0.246, 0.6576], ["Mg", 0.3075, 0.8709, 0.4505], ["Hf", 0.4452, 0.1585, 0.8517], ["O", 0.4562, 0.3859, 0.6658], ["O", 0.5083, 0.2405, 0.3256], ["O", 0.8547, 0.2057, 0.8938], ["O", 0.2935, 0.8786, 0.5309], ["O", 0.6594, 0.1968, 0.5938], ["O", 0.5286, 0.0557, 0.8669], ["O", 0.7946, 0.2891, 0.4895], ["Hf", 0.2489, 0.5925, 0.4496], ["O", 0.0514, 0.9164, 0.3043], ["Hf", 0.565, 0.3407, 0.6127], ["Hf", 0.1278, 0.1616, 0.731], ["O", 0.7592, 0.1722, 0.6845], ["O", 0.906, 0.5536, 0.4904], ["Hf", 0.1978, 0.8392, 0.8019], ["Mg", 0.1406, 0.8735, 0.5527], ["Hf", 0.2831, 0.4567, 0.5456], ["O", 0.031, 0.7206, 0.596], ["O", 0.5086, 0.1112, 0.4705], ["O", 0.9732, 0.0306, 0.5982], ["O", 0.4605, 0.5024, 0.549], ["Mg", 0.2827, 0.4796, 0.3254], ["O", 0.6323, 0.8693, 0.3765], ["Mg", 0.0927, 1.0, 0.8449], ["O", 0.182, 0.521, 0.3771], ["Hf", 0.5644, 0.6665, 0.3491], ["O", 0.9345, 0.9356, 0.8858], ["Hf", 0.0712, 0.5632, 0.3297], ["Hf", 0.3253, 0.4492, 0.6866], ["Mg", 0.2202, 0.9279, 0.3499], ["Mg", 0.9763, 0.1979, 0.5834], ["O", 0.8586, 0.3027, 0.8014], ["O", 0.2897, 0.3465, 0.7572], ["O", 0.1006, 0.4322, 0.4966], ["Hf", 0.8743, 0.6369, 0.5568], ["O", 0.8948, 0.5208, 0.2912], ["O", 0.5795, 0.4708, 0.7661], ["Mg", 0.6149, 0.552, 0.6906], ["O", 0.1405, 0.7381, 0.3444], ["Mg", 0.5571, 0.6094, 0.7933], ["Mg", 0.7947, 0.5095, 0.3587], ["O", 0.9064, 0.9986, 0.3466], ["O", 0.6696, 0.7204, 0.651], ["O", 0.2912, 0.441, 0.4594], ["Mg", 0.3173, 0.0347, 0.6808], ["O", 0.1125, 0.1323, 0.4234], ["Mg", 0.0914, 0.7976, 0.6655], ["Mg", 0.7118, 0.1821, 0.8467], ["Mg", 0.1382, 0.543, 0.6544], ["O", 0.4788, 0.028, 0.6777], ["Hf", 0.8216, 0.953, 0.5309], ["O", 0.8257, 0.4556, 0.5823], ["O", 0.2701, 0.0123, 0.8438], ["Mg", 0.3671, 0.8317, 0.6951], ["Hf", 0.1807, 0.1269, 0.5948], ["O", 0.7226, 0.941, 0.6821], ["Mg", 0.6799, 0.4105, 0.7968], ["O", 0.6386, 0.7993, 0.532], ["Hf", 0.0816, 0.2642, 0.4602], ["O", 0.2529, 0.4901, 0.6217], ["Hf", 0.4027, 0.1838, 0.5036], ["O", 0.7028, 0.1362, 0.3791], ["O", 0.1517, 0.4939, 0.2759], ["Hf", 0.8233, 0.3412, 0.6405], ["O", 0.3896, 0.2895, 0.863], ["O", 0.9533, 0.0148, 0.7134], ["O", 0.9225, 0.7724, 0.6926], ["O", 0.2755, 0.133, 0.7282], ["O", 0.9519, 0.1369, 0.5068], ["O", 0.8547, 0.5403, 0.786], ["Hf", 0.0171, 0.6987, 0.4333], ["O", 0.2374, 0.8736, 0.7242], ["Mg", 0.8772, 0.7175, 0.7716], ["Mg", 0.9474, 0.4265, 0.5284], ["O", 0.6131, 0.8472, 0.8598], ["O", 0.863, 0.6875, 0.39], ["O", 0.7344, 0.7428, 0.7888], ["O", 0.4103, 0.2839, 0.4406], ["O", 0.382, 0.5448, 0.8311], ["Mg", 0.4532, 0.8354, 0.3594], ["O", 0.0042, 0.2382, 0.7445], ["Hf", 0.631, 0.6492, 0.5691], ["O", 0.1227, 0.1697, 0.8182], ["O", 0.771, 0.0663, 0.5773], ["Mg", 0.3748, 0.2883, 0.3564], ["O", 0.57, 0.3247, 0.5295], ["O", 0.136, 0.3155, 0.8949], ["O", 0.2066, 0.29, 0.3259], ["O", 0.7042, 0.0017, 0.4737], ["Mg", 0.4615, 0.4712, 0.4428], ["Mg", 0.0672, 0.9702, 0.4617], ["O", 0.7086, 0.7011, 0.3061], ["H", 0.4459, 0.1778, 0.3017], ["H", 0.8813, 0.5354, 0.254], ["H", 0.0726, 0.9159, 0.2666], ["H", 0.1351, 0.473, 0.2379], ["H", 0.9253, 0.8683, 0.909], ["H", 0.1195, 0.2507, 0.9215], ["H", 0.8426, 0.1366, 0.9165], ["H", 0.6849, 0.3539, 0.9011]]}, "structure_after_r2scan": {"lattice_angstrom": [[12.271, 0.0, 0.0], [-6.135, 10.627, 0.0], [0.0, 0.0, 24.548]], "sites_fractional": [["Mo", 0.139, 0.727, 0.0797], ["Te", 0.804, 0.3906, 0.0084], ["Te", 0.8045, 0.3913, 0.1544], ["Mo", 0.3048, 0.0574, 0.0813], ["Te", 0.9688, 0.7254, 0.008], ["Te", 0.9717, 0.7251, 0.1537], ["Mo", 0.1429, 0.2264, 0.0836], ["Te", 0.8009, 0.8914, 0.0096], ["Te", 0.8033, 0.8894, 0.1568], ["Mo", 0.3052, 0.559, 0.0816], ["Te", 0.9731, 0.2229, 0.012], ["Te", 0.9734, 0.2267, 0.1555], ["Mo", 0.4713, 0.8907, 0.0818], ["Te", 0.1384, 0.558, 0.007], ["Te", 0.1383, 0.5622, 0.1532], ["Mo", 0.4735, 0.3918, 0.0822], ["Te", 0.1388, 0.0597, 0.0089], ["Te", 0.1391, 0.0572, 0.1559], ["Mo", 0.637, 0.7235, 0.0828], ["Te", 0.3078, 0.3923, 0.0094], ["Te", 0.3087, 0.3954, 0.1564], ["Mo", 0.803, 0.0565, 0.0839], ["Te", 0.4724, 0.725, 0.0082], ["Te", 0.4703, 0.7242, 0.156], ["Mo", 0.6378, 0.2224, 0.0818], ["Te", 0.3076, 0.8931, 0.0068], ["Te", 0.3041, 0.8911, 0.1544], ["Mo", 0.8026, 0.5575, 0.0815], ["Te", 0.4724, 0.2243, 0.0082], ["Te", 0.471, 0.2231, 0.1552], ["Mo", 0.9701, 0.893, 0.0819], ["Te", 0.6372, 0.5588, 0.0083], ["Te", 0.6381, 0.5576, 0.1563], ["Mo", 0.9721, 0.3929, 0.0814], ["Te", 0.6388, 0.0561, 0.0089], ["Te", 0.6355, 0.0562, 0.1563], ["O", 0.3804, 0.1956, 0.5874], ["Hf", 0.6663, 0.1029, 0.5167], ["Hf", 0.6225, 0.0017, 0.6313], ["O", 0.9874, 0.7788, 0.499], ["O", 0.4816, 0.5837, 0.7162], ["Hf", 0.1058, 0.0916, 0.3399], ["O", 0.7099, 0.5885, 0.5087], ["O", 0.6541, 0.0512, 0.7778], ["Mg", 0.8492, 0.3011, 0.4071], ["O", 0.2399, 0.5407, 0.7218], ["O", 0.3248, 0.6252, 0.5297], ["O", 0.9422, 0.2039, 0.4053], ["O", 0.1464, 0.8645, 0.4175], ["O", 0.1695, 0.2513, 0.5445], ["O", 0.5241, 0.9493, 0.5578], ["O", 0.3281, 0.7815, 0.8393], ["Hf", 0.8278, 0.0749, 0.7365], ["Hf", 0.9893, 0.2329, 0.8328], ["Hf", 0.3624, 0.7794, 0.5725], ["O", 0.6857, 0.5278, 0.6136], ["O", 0.2406, 0.7242, 0.6358], ["O", 0.2071, 0.044, 0.5182], ["O", 0.4098, 0.6516, 0.3127], ["O", 0.0365, 0.82, 0.8097], ["O", 0.4882, 0.8112, 0.6396], ["O", 0.8466, 0.8895, 0.4486], ["Hf", 0.7904, 0.0082, 0.3932], ["O", 0.6981, 0.3422, 0.3989], ["Mg", 0.7818, 0.8737, 0.8414], ["O", 0.9687, 0.458, 0.69], ["Hf", 0.9735, 0.4678, 0.7702], ["Hf", 0.2774, 0.3493, 0.8387], ["O", 0.1231, 0.6315, 0.7928], ["O", 0.5239, 0.2092, 0.7783], ["Hf", 0.8566, 0.8634, 0.655], ["O", 0.6512, 0.3089, 0.6756], ["O", 0.1547, 0.6627, 0.4552], ["O", 0.1789, 0.9609, 0.6284], ["O", 0.9607, 0.5019, 0.3859], ["Mg", 0.5662, 0.7915, 0.4522], ["Mg", 0.5663, 0.7603, 0.6965], ["O", 0.829, 0.7891, 0.5741], ["Mg", 0.8719, 0.7996, 0.3301], ["Hf", 0.5215, 0.9004, 0.8239], ["Hf", 0.5604, 0.1423, 0.386], ["O", 0.6512, 0.306, 0.8666], ["O", 0.3933, 0.7462, 0.4301], ["O", 0.9551, 0.3183, 0.595], ["Hf", 0.2845, 0.6084, 0.7967], ["O", 0.4507, 0.7767, 0.7565], ["Mg", 0.7201, 0.3928, 0.4797], ["O", 0.8601, 0.0491, 0.814], ["O", 0.1371, 0.4222, 0.8203], ["O", 0.4448, 0.4562, 0.3512], ["O", 0.4128, 0.963, 0.3735], ["Mg", 0.4363, 0.2949, 0.7406], ["O", 0.5813, 0.6379, 0.4252], ["Mg", 0.7604, 0.7002, 0.4458], ["Mg", 0.6046, 0.1514, 0.7237], ["O", 0.2615, 0.0832, 0.3352], ["O", 0.1898, 0.2371, 0.6561], ["Mg", 0.2999, 0.847, 0.4463], ["Hf", 0.443, 0.1512, 0.8499], ["O", 0.4602, 0.3793, 0.6664], ["O", 0.5088, 0.2174, 0.3223], ["O", 0.8491, 0.1882, 0.8955], ["O", 0.2882, 0.8568, 0.5269], ["O", 0.6664, 0.1791, 0.591], ["O", 0.5272, 0.0498, 0.8672], ["O", 0.7935, 0.2727, 0.486], ["Hf", 0.2453, 0.5705, 0.4487], ["O", 0.0507, 0.885, 0.3053], ["Hf", 0.5644, 0.3376, 0.6115], ["Hf", 0.1302, 0.1554, 0.7299], ["O", 0.7579, 0.1591, 0.6846], ["O", 0.8998, 0.5356, 0.4916], ["Hf", 0.1969, 0.8246, 0.8039], ["Mg", 0.1405, 0.8578, 0.5538], ["Hf", 0.2826, 0.4419, 0.5473], ["O", 0.024, 0.706, 0.5973], ["O", 0.5182, 0.1056, 0.4697], ["O", 0.9798, 0.0171, 0.5986], ["O", 0.4562, 0.4887, 0.5641], ["Mg", 0.2832, 0.4557, 0.3207], ["O", 0.624, 0.8488, 0.3708], ["Mg", 0.0938, 0.9898, 0.8421], ["O", 0.1857, 0.4948, 0.3757], ["Hf", 0.5609, 0.6542, 0.343], ["O", 0.9391, 0.9265, 0.8862], ["Hf", 0.0955, 0.5595, 0.3276], ["Hf", 0.327, 0.4409, 0.6852], ["Mg", 0.2245, 0.9082, 0.3447], ["Mg", 0.9716, 0.1744, 0.5809], ["O", 0.8676, 0.3006, 0.8059], ["O", 0.2898, 0.3399, 0.7559], ["O", 0.0951, 0.4116, 0.4931], ["Hf", 0.8653, 0.6181, 0.5591], ["O", 0.9254, 0.5338, 0.2885], ["O", 0.5829, 0.4625, 0.7654], ["Mg", 0.6179, 0.5451, 0.6904], ["O", 0.2155, 0.7387, 0.3312], ["Mg", 0.5592, 0.5987, 0.7933], ["Mg", 0.8085, 0.4996, 0.3539], ["O", 0.9061, 0.9805, 0.3421], ["O", 0.6701, 0.7123, 0.6506], ["O", 0.298, 0.4278, 0.4616], ["Mg", 0.3172, 0.0214, 0.6835], ["O", 0.1158, 0.1151, 0.4202], ["Mg", 0.0897, 0.7888, 0.6656], ["Mg", 0.7122, 0.1753, 0.8473], ["Mg", 0.1435, 0.5416, 0.6559], ["O", 0.4782, 0.0132, 0.6779], ["Hf", 0.8165, 0.9313, 0.5263], ["O", 0.8235, 0.4396, 0.5821], ["O", 0.2701, 0.9999, 0.8431], ["Mg", 0.3689, 0.8199, 0.6944], ["Hf", 0.1845, 0.1156, 0.5932], ["O", 0.7241, 0.9309, 0.6828], ["Mg", 0.6816, 0.4014, 0.7961], ["O", 0.6311, 0.78, 0.526], ["Hf", 0.0807, 0.2438, 0.4592], ["O", 0.2426, 0.4747, 0.622], ["Hf", 0.4087, 0.1744, 0.5021], ["O", 0.7064, 0.1214, 0.374], ["O", 0.1475, 0.4677, 0.2713], ["Hf", 0.8227, 0.3252, 0.6388], ["O", 0.3848, 0.2802, 0.8602], ["O", 0.9559, 0.0093, 0.7124], ["O", 0.9228, 0.7673, 0.6926], ["O", 0.2754, 0.1221, 0.73], ["O", 0.9507, 0.1136, 0.504], ["O", 0.8561, 0.5289, 0.7809], ["Hf", 0.0067, 0.6783, 0.4374], ["O", 0.2355, 0.8569, 0.726], ["Mg", 0.877, 0.7091, 0.771], ["Mg", 0.9429, 0.4059, 0.5272], ["O", 0.6172, 0.8469, 0.8627], ["O", 0.8605, 0.669, 0.3891], ["O", 0.7353, 0.7348, 0.79], ["O", 0.4145, 0.2673, 0.4362], ["O", 0.3913, 0.5391, 0.8319], ["Mg", 0.4103, 0.7964, 0.3507], ["O", 0.0036, 0.2309, 0.7453], ["Hf", 0.6292, 0.6413, 0.5699], ["O", 0.1219, 0.1588, 0.8163], ["O", 0.7683, 0.0399, 0.5751], ["Mg", 0.3778, 0.2682, 0.3502], ["O", 0.5723, 0.3189, 0.528], ["O", 0.131, 0.2851, 0.8989], ["O", 0.2015, 0.2661, 0.3199], ["O", 0.702, 0.9851, 0.4693], ["Mg", 0.4577, 0.4517, 0.4333], ["Mg", 0.076, 0.9552, 0.4593], ["O", 0.7075, 0.6877, 0.3022], ["H", 0.4401, 0.1484, 0.3028], ["H", 0.911, 0.5377, 0.2504], ["H", 0.063, 0.88, 0.2667], ["H", 0.0941, 0.3989, 0.2484], ["H", 0.9315, 0.8589, 0.9089], ["H", 0.1209, 0.2124, 0.9186], ["H", 0.8309, 0.1128, 0.9152], ["H", 0.6846, 0.347, 0.901]]}, "definitions": "The barrier for holes is the channel's valence edge less the insulator's, and that for electrons is the insulator's conduction edge less the channel's. By our own rule, the glass's valence edge passes over one filled level for every 20 anions, which in oxides usually puts it 0.2 to 0.7 eV under the highest, and with nitrogen can put it further. Its conduction edge passes over up to as many empty levels that are spread over fewer than ten atoms.", "run_times": ["r²SCAN and HSE06 on the channel in our DFT code, 2 runs (3 to 12 atoms): 17 to 235 s each on 16 vCPUs (AMD EPYC, Intel Xeon).", "melt, quench and vibrations of the glass with PET-MAD, 6 runs (110 atoms): 1,648 to 2,528 s each on 4 vCPUs (AMD EPYC).", "r²SCAN relaxation of the glass in our DFT code, 6 runs (110 atoms): 123 to 495 s each on 16 vCPUs (AMD EPYC, Intel Xeon).", "levels of the glass in our DFT code, once with HSE06 and twice with dielectric-dependent PBE0, 6 runs (110 atoms): 381 to 506 s each on 16 vCPUs (AMD EPYC).", "melt and quench of the film with PET-MAD, 16 runs (162 atoms): 2,779 to 4,248 s each on 4 vCPUs (AMD EPYC).", "relaxation of the sheet on the film with PET-MAD and D3, 16 runs (198 atoms): 366 to 785 s each on 4 vCPUs (AMD EPYC, Intel Xeon).", "r²SCAN+rVV10 relaxation of the stack in our DFT code, 15 runs (198 atoms): 132 to 308 s each on 16 vCPUs (AMD EPYC, Intel Xeon).", "r²SCAN+rVV10 relaxation of the stack in our DFT code, with no result as it stopped with an error, 2 runs: 454 to 759 s each on 16 vCPUs (AMD EPYC, Intel Xeon)."]}